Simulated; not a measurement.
{"formula": "Zr2Ni9Sn", "space_group": "P4/mmm", "property": "Mössbauer parameters", "of": {"nucleus": "119Sn"}, "method": {"name": "r²SCAN", "program": "dft", "known_error": "In our tests its isomer shifts missed 27 measured ones by 0.12 mm/s on average, and its splittings were typically a quarter off, and too large for tin(II)."}, "notes": ["The parameters are for atoms at rest. Velocities are for the γ ray of 23.87 keV. The splitting has the sign of eQVzz, for the excited level's tabulated quadrupole moment Q of −132 mb (Stone, IAEA, INDC(NDS)-0833, 2021).", "The isomer shift is against CaSnO₃ or SnO₂, from the density at the nucleus by a straight line that is fitted to the measured shifts of 27 sites. How well it ranks similar crystals hasn't been tested.", "Spin–orbit coupling is left out, which can move the gradients at and beside Sn. In our tests it moved some heavy elements' by next to nothing, and Bi's in Bi₂Se₃ by over half."], "values": {"sites": {"Sn": {"isomer_shift_mm_per_s": 1.37, "quadrupole_splitting_mm_per_s": -0.07, "Vzz_1e21_V_per_m2": 0.82, "asymmetry": 0, "Vzz_axis": "along c"}}}, "structure": {"cell": {"a": 3.713, "c": 11.072}, "sites": [["Zr", "2g", 0, 0, 0.3321], ["Ni", "1c", 0.5, 0.5, 0], ["Ni", "2e", 0, 0.5, 0.5], ["Ni", "2h", 0.5, 0.5, 0.3314], ["Ni", "4i", 0, 0.5, 0.1657], ["Sn", "1a", 0, 0, 0]], "relaxed_in": "r²SCAN", "starting_structure": "a calculated one from the Alexandria database"}, "ground_state": {"method": "r²SCAN", "program": "dft", "energy_above_hull_meV_per_atom": 23, "magnetic_order": "none"}, "notes_on_the_results": {"notes": ["By Löwdin's projections, Sn's valence shell holds 1.46 s and 3.10 p electrons, of which the p orbital along the axis of Vzz holds 1.04 electrons, and the two across it 1.03 each on average. These counts move charge from anions to cations, so they compare only between sites with like neighbours, and to about 0.03 electron. In our tests an imbalance of under 0.2 electron followed the gradient poorly. In a few test crystals an s electron was worth about +3.6 mm/s of shift, and a p electron −0.4."]}, "run_times": {"this_property": ["r²SCAN single point with electric field gradients (12 atoms, 1,152 k-points): 29 s on 16 vCPUs (AMD EPYC).", "r²SCAN single point with electric field gradients (12 atoms, 588 k-points): 66 s on 4 vCPUs (Intel Xeon).", "r²SCAN single point (12 atoms, 588 k-points): 85 s on 4 vCPUs (Intel Xeon).", "Together these used 18 vCPU-minutes."]}}